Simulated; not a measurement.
{"what": "Modifying a surface, as before an etch: added H, on bare RuAl(110)", "coverage": "16 H atoms in the cell, which is 16.0 per nm², or 2 for each (1×1) cell of the unreconstructed face", "series": "The coverage changes, through 1, 4, 8, 12, 16 and 24 in the cell.", "method": "Plane-wave PAW DFT in our DFT code, with a smooth cutoff centred on 570 eV, a Γ-centred 3×3 mesh, a dipole correction, and Gaussian smearing of 0.2 eV, extrapolated to zero. Slabs and gases were relaxed in r²SCAN+rVV10. RPBE and rev-vdW-DF2 are single points on the r²SCAN+rVV10 structures and lattice, and of those only rev-vdW-DF2 has dispersion. The cell keeps the untreated lattice, so a modified layer can be strained. Energies have no zero-point, thermal or spin–orbit terms, and none is a barrier. Each slab's energy had a search for lower electronic states, spin-polarised ones included. Each gas is the lowest of a few shapes, in each functional's own lowest spin, which needn't be the measured ground state.", "starting_surface": "Al₃₂Ru₃₂, over 100.2 Å². The slab was cut from the bulk crystal, with 4 atomic layers. The lowest 2 are held at the bulk's places. In r²SCAN+rVV10 this slab is slightly lower with weak magnetic moments, which may be an artefact of the functional.", "search": "Basin hopping with short anneals, on the learned potentials PET-MAD-XS and PET-MAD-S (1.6), which have no spin, tried 25,380 structures, with the added atoms on the surface, in its bonds and beneath it. The lowest structures with other added elements were also tried here, first on a learned potential. The surface's own atoms could move, but none was added or lost. A structure didn't count if a molecule had come off (but for a hydride that hydrogen bonds hold), if two like added atoms had bonded, if one lay among the held atoms, or if it stood over 6 Å above the starting top. DFT calculated 16 of them and relaxed 2, with PET-MAD-S choosing the optimiser's steps. The lowest in this cell needn't be the real surface's form, nor one that it can reach.", "known_errors": "This kind's check against measurements passed for structures, and missed for energies and levels. In r²SCAN+rVV10, 25 bond lengths of adatoms on metals, Si and Ge were off by a mean 1.3% (0.03 Å), and the commonest site was right in all 30 layers, though for I on Ni(100) the lowest structure was a rebuilt one, and not the measured overlayer. It overbound H, O, Cl and I on metals by a mean 12% of the bond to the free atom (0.41 eV in 14 cases, against a mark of 8%), and by 28% in the four with a halogen. On those 14, rev-vdW-DF2 erred by 12% and RPBE by 5%. They take the lowest calculated coverage, which can be below the measured one. In r²SCAN+rVV10, eight changes of a work function, ionisation energy or electron affinity were off by a mean 38% (0.51 eV, against a mark of 25%), and 11 of 12 measured signs were right. The largest error was 87% (2.6 eV), for O on diamond, where the search found a rebuilt layer that the real surface needn't have. Against nine measured enthalpies of reactions among main-group gases, the bare electronic energies were off by a mean 2% (0.16 eV) in r²SCAN+rVV10, 8% in RPBE, 5% in rev-vdW-DF2 and 2% in HSE06. Against four of tungsten's fluorides, which also lack spin–orbit coupling, r²SCAN+rVV10 overbound by a mean 7% (0.9 eV). Removal energies haven't been checked against measurements, and aren't etch rates. They can jump by several eV between coverages, with how well the hole heals. Of about 1,600 whose remaining atoms another calculation also reached, a fifth were over 10% lower with the rest in its lowest known form. RPBE's removal energies can be far below the others'. In one test each on Si, TiN and HfO₂, relaxing the slabs in RPBE at its own volume raised them by 1, 5 and 19% (up to 0.65 eV), which closed under a fifth of that difference. A second search, twice as hard and from another seed, ended over 0.05 eV a cell above or below the first in 3 of 78 plain overlayers, and in 33 of 76 rebuilt layers. Those 33 differed by a median 3% of the mean reaction energy (0.04 eV), and four by over 10%. On the same structures and one k-point, VASP differed from our DFT code by a mean 0.7% in both 173 reaction energies (0.01 eV) and 100 removal energies (0.03 eV).", "doubts": ["Some of these results are doubtful; see the notes after them."], "lowest_structure_in_r²SCAN+rVV10": "The added atoms lie on the surface, and break none of its back bonds.", "reaction_energies_eV (negative is downhill)": [{"reaction": "1/2 H₂(g) → H(surface)", "mean_from_the_starting_surface": {"r²SCAN+rVV10": -0.65, "RPBE": -0.39, "rev-vdW-DF2": -0.53}, "methods_on_its_sign": "they agree", "mean_from_12_to_16_in_the_cell": {"r²SCAN+rVV10": -0.46, "RPBE": -0.21, "rev-vdW-DF2": -0.35}}, {"reaction": "H(g) → H(surface)", "mean_from_the_starting_surface": {"r²SCAN+rVV10": -2.98, "RPBE": -2.68, "rev-vdW-DF2": -2.96}, "methods_on_its_sign": "they agree"}], "taking_off_an_atom": {"about": "The energy to take one atom of the surface into the gas, alone or with ligands from within 5 Å. PET-MAD-S ranked up to 12 unlike atoms that have enough within that reach, mostly with only their own and the nearest others, and DFT relaxed what the easiest of those left behind. That had no further search, so each value is an upper bound on its reaction's energy in this cell. A lone atom was taken from a modified site. Bonds and moves are net changes, since a like atom can drop into the hole. Only these products were tried.", "from_this_surface": [{"leaves_as": "RuH(g)", "its_unpaired_electrons_in_r²SCAN+rVV10": 3, "energy_eV": {"r²SCAN+rVV10": 6.97, "RPBE": 5.97, "rev-vdW-DF2": 7.13}, "methods_on_the_sign": "they agree", "bonds_cut": {"Al–Ru": 6, "Ru–H": 2}, "its_ligands": "It had 1 of its 1 ligand already.", "atoms_tried": 1, "largest_move_of_the_rest_Å": 0.4, "doubts": ["Some of these results are doubtful; see the notes after them."], "notes_on_the_results": {"doubts": ["It's magnetic in r²SCAN+rVV10 (3.7 μB over all atoms) but hardly or not at all in RPBE, so that may be r²SCAN's known excess of magnetism."]}}, {"leaves_as": "AlH₃(g)", "its_unpaired_electrons_in_r²SCAN+rVV10": 0, "energy_eV": {"r²SCAN+rVV10": 6.92, "RPBE": 5.47, "rev-vdW-DF2": 6.2}, "methods_on_the_sign": "they agree", "bonds_cut": {"Al–Ru": 6, "Ru–H": 4}, "its_ligands": "It had 1 of its 3 ligands, and took 2 from other atoms.", "atoms_tried": 1, "largest_move_of_the_rest_Å": 0.26, "doubts": ["Some of these results are doubtful; see the notes after them."], "notes_on_the_results": {"doubts": ["It's magnetic in r²SCAN+rVV10 (5.4 μB over all atoms) but hardly or not at all in RPBE, so that may be r²SCAN's known excess of magnetism."]}}], "from_the_starting_surface": [{"leaves_as": "Ru(g)", "its_unpaired_electrons_in_r²SCAN+rVV10": 4, "energy_eV": {"r²SCAN+rVV10": 7.37, "RPBE": 6.73, "rev-vdW-DF2": 7.73}, "methods_on_the_sign": "they agree", "bonds_cut": {"Al–Ru": 6}, "atoms_tried": 1, "largest_move_of_the_rest_Å": 0.07, "doubts": ["Some of these results are doubtful; see the notes after them."], "notes_on_the_results": {"doubts": ["It's magnetic in r²SCAN+rVV10 (4.3 μB over all atoms) but hardly or not at all in RPBE, so that may be r²SCAN's known excess of magnetism."]}}]}, "the_modified_layer": {"about": "All in r²SCAN+rVV10, as means over each group. For the surface's own atoms, two numbers are the values before and after the modification. Bonds are judged by distance. A back bond joins two of the starting surface's atoms, other than H and terminal groups, and counts as broken once it's 25% longer or another atom has gone into it. ICOHP (more negative for a stronger covalent bond, and not a bond energy) and the bond order ICOBI come from our DFT code's own, still provisional projection, and compare only between bonds of the same elements. Bader's charges are left out where their basins are in doubt. Löwdin's depend on the projection, and show only trends.", "added_atoms": [{"atoms": "8 H, bonded to 1 Al and 2 Ru", "height_over_those_Å": 0.97, "Bader_charge_e": -0.42, "Löwdin_charge_e": -0.08, "H–Ru": {"length_Å": 1.835, "ICOHP_eV": -1.67, "ICOBI": 0.24}, "H–Al": {"length_Å": 1.932, "ICOHP_eV": -2.39, "ICOBI": 0.3}}, {"atoms": "8 H, bonded to 1 Ru", "height_over_those_Å": 1.16, "Bader_charge_e": -0.36, "Löwdin_charge_e": -0.06, "H–Ru": {"length_Å": 1.655, "ICOHP_eV": -2.81, "ICOBI": 0.48}}], "lowest_and_highest_added_atom_over_the_starting_top_Å": [1.01, 1.25], "mean_distance_to_the_nearest_like_added_atom_Å": {"H": 2.29}, "the_surface's_atoms": [{"atoms": "8 Al, bonded to 1 H of the added atoms", "rise_Å": -0.05, "Bader_charge_e": [1.72, 2.17], "change_of_Löwdin_charge_e": 0.19, "back_bonds_an_atom": {"before": 6.0, "kept": 6.0}, "kept_back_bonds": {"to": "Ru", "length_Å": [2.574, 2.565], "ICOHP_eV": [-1.89, -1.71], "ICOBI": [0.346, 0.281]}}, {"atoms": "8 Ru, bonded to 3 H of the added atoms", "rise_Å": 0.09, "Bader_charge_e": [-1.83, -1.26], "change_of_Löwdin_charge_e": 0.04, "size_of_the_Hirshfeld_moment_μB": [0.3, 0.01], "back_bonds_an_atom": {"before": 6.0, "kept": 6.0}, "kept_back_bonds": {"to": "Al", "length_Å": [2.577, 2.599], "ICOHP_eV": [-1.94, -1.66], "ICOBI": [0.367, 0.273]}}], "broken_back_bonds_in_the_cell": 0, "the_cell's_net_and_summed_absolute_moments_μB": {"before": [0.01, 6.2], "after": [3.51, 3.6], "note": "3.5 of that last sum lies on the held atoms at the slab's back, and not in the modified layer."}}, "levels_eV": {"work_function_before_and_after": {"r²SCAN+rVV10": [4.83, 5.01], "RPBE": [4.58, 4.8], "rev-vdW-DF2": [4.93, 5.12]}, "its_change": {"r²SCAN+rVV10": 0.18, "RPBE": 0.22, "rev-vdW-DF2": 0.19}}, "other_structures": {"others_that_r²SCAN+rVV10_relaxed_to_within_0.01_to_0.2_eV_a_cell": 0, "some_with_other_sites_or_bonds (which needn't be the next lowest)": [{"r²SCAN+rVV10_energy_above_this_one_eV_a_cell": 0.7, "added_atoms": "8 H bonded to 1 Al and 2 Ru; 7 H bonded to 1 Ru; 1 H bonded to 1 Al and 2 Ru, with at least one of those over 0.6 Å above it. Broken bonds of the surface's own: 0."}]}, "structure": {"about": "Relaxed in r²SCAN+rVV10, in Cartesian Å, and without its 32 deepest atoms.", "cell": [[11.907, 0.0, 0.0], [-5.954, 8.42, 0.0], [0.0, 0.0, 26.0]], "added": ["H 8.93 1.24 9.54", "H 2.98 1.24 9.54", "H 2.98 5.45 9.54", "H -2.98 5.45 9.54", "H 5.95 1.24 9.54", "H 5.95 5.45 9.54", "H 0.00 5.45 9.54", "H 0.00 1.24 9.54", "H 1.49 3.73 9.31", "H -1.49 7.94 9.31", "H 4.46 3.73 9.31", "H 1.49 7.94 9.31", "H 7.44 3.73 9.31", "H 4.46 7.94 9.31", "H -1.49 3.73 9.31", "H -4.46 7.94 9.31"], "others": ["Ru 2.98 4.27 8.38", "Ru 8.93 0.06 8.38", "Ru -2.98 4.27 8.38", "Ru 2.98 0.06 8.38", "Ru 5.95 0.06 8.38", "Ru 5.95 4.27 8.38", "Ru 0.00 0.06 8.38", "Ru 0.00 4.27 8.38", "Al 7.44 2.12 8.23", "Al -4.47 6.33 8.23", "Al -1.49 2.12 8.23", "Al -1.49 6.33 8.23", "Al 1.49 2.12 8.23", "Al 1.49 6.33 8.23", "Al 4.46 6.33 8.23", "Al 4.47 2.12 8.23", "Al 4.47 4.20 6.21", "Al 1.49 8.41 6.21", "Al 7.44 4.20 6.21", "Al 4.47 8.41 6.21", "Al -1.49 4.20 6.21", "Al -4.47 8.41 6.21", "Al 1.49 4.20 6.21", "Al -1.49 8.41 6.21", "Ru 0.00 6.32 6.19", "Ru 5.95 6.32 6.19", "Ru 0.00 2.11 6.19", "Ru 2.98 2.11 6.19", "Ru 5.95 2.11 6.19", "Ru 2.98 6.32 6.19", "Ru 8.93 2.11 6.19", "Ru -2.98 6.32 6.19"]}, "notes_on_the_results": {"doubts": ["It's magnetic in r²SCAN+rVV10 (3.6 μB over all atoms) but hardly or not at all in RPBE, so that may be r²SCAN's known excess of magnetism.", "Of the starting surface: It's magnetic in r²SCAN+rVV10 (6.2 μB over all atoms) but hardly or not at all in RPBE, so that may be r²SCAN's known excess of magnetism."]}, "run_times": ["r²SCAN+rVV10 relaxation of the starting surface in our DFT code, with other functionals' single points (64 atoms): 1,956 s on 16 vCPUs (AMD EPYC).", "r²SCAN+rVV10 relaxations of a gas in our DFT code, with other functionals' single points, 5 runs (1 to 4 atoms): 29 to 1,063 s each on 8 vCPUs (AMD EPYC).", "relaxations with the treatment undone, on the learned potential PET-MAD-S (1.6): 14 s on 32 vCPUs (Intel Xeon).", "r²SCAN+rVV10 relaxations of the surfaces that products leave behind, in our DFT code, with other functionals' single points, 2 runs (63 to 76 atoms): 566 to 1,589 s each on 32 vCPUs (AMD EPYC).", "basin hopping on the learned potentials PET-MAD-XS and PET-MAD-S (1.6), 2 runs (80 atoms): 1,904 to 1,996 s each on 16 vCPUs (Intel Xeon).", "r²SCAN+rVV10 relaxations of a coverage's candidates in our DFT code, with other functionals' single points (80 atoms): 3,938 s on 32 vCPUs (AMD EPYC).", "relaxations with a learned potential, and not DFT (80 atoms): 1 s on one shared H100.", "a look for atoms to remove, on the learned potential PET-MAD-S (1.6): 54 s on 32 vCPUs (AMD EPYC 9755)."]}